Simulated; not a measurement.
{"material": "amorphous Ge₂₄Se₅₄Te₂₂", "nominal_atomic_percent": {"Ge": 24.0, "Se": 54.0, "Te": 22.0}, "how_its_cells_were_made": "A learned potential (a NEP) cooled 6 melts of about 100 atoms (starting temperature 1200 K) at 0.7 K/ps, under 0.3 GPa, and another, PET-MAD, annealed them. VASP, in r²SCAN+rVV10 without spin, then relaxed each glass's atoms and volume at 0 K. The melts were cooled under a load, which was chosen to bring six trial glasses near their measured densities. So fast a quench leaves more disorder than a real glass has, and the composition may really crystallise or unmix.", "cells": 6, "density": {"method": "The volume that VASP's r²SCAN+rVV10 gave after the learned potential's quench.", "known_error": "It was about 4% under the measured density in 32 chalcogenide glasses and films.", "g_per_cm3": 4.53}, "thermal_conductivity": {"method": "Calculated by the harmonic theory of Allen and Feldman, in r²SCAN+rVV10 without spin, by our plane-wave PAW DFT code. That relaxed each cell's atoms again at its volume, to 0.003 eV/Å, and found its force constants by perturbation theory, at 300 eV and Γ. They were interpolated to 4×4×4 wavevectors, with the long-ranged forces of the Born charges. A mode's diffusivity sums its couplings to the others by the heat flux, and we gave that sum's delta function a Gaussian's standard deviation of 0.35 to 0.36 meV, which is four spacings of the lower half of the modes. The modes have Bose–Einstein statistics, and the structure is frozen at every temperature. Anharmonicity, the long free paths of sound waves, any electrons' heat and a film's interfaces are left out.", "known_error": "It usually reads low, and it failed its check on changes. For about 35 chalcogenide glasses and films at room temperature, it gave a median of about 0.75 of the measured value, and 0.6 to 1.15 for eight in ten. Most bulk selenides read about 0.7, as did Ge₂Sb₂Te₅, the best-measured film, while one laboratory's films and two Te-rich glasses mostly read high. It followed the changes among bulk Ge–Ga–Se glasses, but among like tellurides it did worse than assuming none. Other temperatures are unchecked, and many such glasses soften or crystallise below 600 K.", "numerical_tests": "In tests on about ten chalcogenide cells, another k-point moved the value at 300 K by up to 4%, and the recommended 500 eV by about 1% at most. Leaving out the Born charges' forces lowered it by 2 to 6%. VASP's force constants, with our own sum, gave 7% more in one cell. Twice the atoms moved GeSe₂'s by −1 ± 3%.", "cautions": ["Some of these results are doubtful; see the notes after them."], "at_300_k_w_per_m_k": 0.132, "its_standard_error_over_the_cells": 0.006, "by_cell_at_300_k_w_per_m_k": {"1": 0.143, "2": 0.126, "3": 0.152, "4": 0.133, "5": 0.131, "6": 0.11}, "thermal_diffusivity_at_300_k_mm2_per_s": 0.109, "by_temperature_w_per_m_k": {"100 K": 0.121, "150 K": 0.127, "200 K": 0.13, "250 K": 0.131, "300 K": 0.132, "400 K": 0.133, "500 K": 0.134, "600 K": 0.134}, "notes_on_the_results": {"cautions": ["In cell 1, some interpolated modes away from Γ are imaginary, and are left out.", "In cell 1, halving or doubling the Gaussian changes the value at 300 K by 11%.", "In cell 1, halving or doubling the Gaussian changes the value at 100 K by 13%."]}}, "minimum_thermal_conductivity": {"method": "Cahill and Pohl's formula, for comparison, with the speeds of sound from Voigt's averages of VASP's r²SCAN+rVV10 elastic constants. For those a learned potential proposed how the ions follow a strain.", "known_error": "It reads high. For about 35 chalcogenides, the value at 300 K was a median 1.3 times the measured one, and 1.1 to 2.1 for eight in ten. Such cells' Young's moduli average about 14% under the measured ones, so the speeds are probably a little low.", "longitudinal_and_transverse_speeds_km_per_s": [2.12, 1.15], "at_300_k_w_per_m_k": 0.24, "at_high_temperature_w_per_m_k": 0.24}, "thermodynamics": {"method": "Our harmonic sums over the same r²SCAN+rVV10 modes of our DFT code, at constant volume.", "known_error": "They weren't checked against measurements. They leave out anharmonicity, expansion, the glass transition and the configurational entropy.", "heat_capacity_j_per_g_k": {"100 K": 0.2, "150 K": 0.236, "200 K": 0.254, "250 K": 0.263, "300 K": 0.269, "400 K": 0.275, "500 K": 0.278, "600 K": 0.279}, "vibrational_entropy_at_300_k_j_per_k_and_mole_of_atoms": 42.5, "zero_point_energy_mev_per_atom": 25.8}, "vibrations": {"method": "Our sums over the same harmonic r²SCAN+rVV10 modes and Allen–Feldman diffusivities of our DFT code, with the cells pooled. A participation ratio is 1 where all atoms share a mode's energy equally.", "known_error": "They weren't checked against measurements. In four cells of various glasses, VASP's wavenumbers agreed within about 5 cm⁻¹ (root mean square). So small a cell describes the lowest band poorly, and overstates a localised mode's participation ratio.", "columns": ["per cent of the modes", "their mean diffusivity in mm²/s", "per cent of the conductivity at 300 K", "their mean participation ratio at Γ", "per cent of the infrared intensity at Γ, by the Born charges of every cell"], "by_wavenumber_per_cm": {"0 to 20": [3.2, 0.437, 13.6, 0.37, 0.4], "20 to 40": [9.4, 0.265, 24.1, 0.43, 1.4], "40 to 60": [11.4, 0.198, 21.8, 0.43, 1.8], "60 to 80": [12.1, 0.145, 16.8, 0.44, 2.4], "80 to 100": [10.8, 0.1, 10.3, 0.41, 3.5], "100 to 120": [7.5, 0.067, 4.8, 0.34, 3.1], "120 to 140": [3.9, 0.04, 1.5, 0.23, 2.4], "140 to 160": [2.3, 0.011, 0.2, 0.1, 2.1], "160 to 180": [3.5, 0.013, 0.4, 0.08, 3.8], "180 to 200": [5.9, 0.013, 0.7, 0.11, 5.1], "200 to 220": [4.5, 0.012, 0.5, 0.08, 4.6], "220 to 240": [4.6, 0.011, 0.4, 0.07, 10.9], "240 to 260": [5.5, 0.034, 1.6, 0.13, 26.1], "260 to 280": [6.1, 0.035, 1.8, 0.16, 15.3], "280 to 300": [5.9, 0.023, 1.1, 0.13, 11.0], "300 to 320": [3.4, 0.015, 0.4, 0.08, 6.0], "320 to 340": [0.1, 0.0, 0.0, 0.03, 0.1]}}, "dielectric_response": {"method": "Perturbation theory in r²SCAN+rVV10 by our DFT code, on one shifted k-point, with the ions' part from the harmonic modes at Γ. One soft mode can dominate that part in a cell, so these are medians over every cell.", "known_error": "These weren't checked against measurements, and defect levels in a quenched cell's gap can inflate them. In 99 chalcogenide cells the electronic constant was a median 6% above that of a method in VASP, and the static one 9%. In cells 1, 2, 3 and 5, the program warned that the k-points may be too few for this response.", "electronic_dielectric_constant": 8.14, "static_dielectric_constant": 12.8, "mean_born_charges_e": {"Ge": 2.37, "Se": -1.18, "Te": 0.31}}, "run_times": ["r²SCAN+rVV10 relaxation, perturbation theory with a field and Allen–Feldman sums in our DFT code, 6 runs (100 atoms): 1,135 to 2,121 s each on 16 vCPUs (AMD EPYC)."]}